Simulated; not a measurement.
{"formula": "La3PtBi", "space_group": "Pnma", "property": "plasma frequency and Fermi velocity", "method": {"name": "r²SCAN+rVV10", "program": "The DFT code and BoltzTraP2 26.3.1", "known_error": "In our tests on 28 metals, its plasma frequencies missed the measured ones by 13% in the median and were mostly too high, most of all in the magnets Fe and FeSn, at 1.7 and 2.6 times the measured."}, "notes": ["BoltzTraP2 interpolated the bands from 442 irreducible k-points. The sums over the Fermi surface are at 300 K, without spin–orbit coupling. The plasma frequency is Drude's, unscreened. All electrons are taken to have one mean free path λ, which isn't calculated. Correlations that make electrons heavier are left out."], "caution": "The crystal's structure or ground state is in some doubt; see the notes after the results.", "structure": {"cell": {"a": 8.335, "b": 4.548, "c": 16.982}, "sites": [["La", "4c", 0.0129, 0.25, 0.0954], ["La", "4c", 0.1605, 0.25, 0.7063], ["La", "4c", 0.3571, 0.25, 0.9489], ["Pt", "4c", 0.2691, 0.25, 0.541], ["Bi", "4c", 0.1336, 0.25, 0.299]], "relaxed_in": "r²SCAN+rVV10", "starting_structure": "a calculated one from the Alexandria database"}, "values": {"plasma_frequency_eV": 1.22, "rms_fermi_velocity_1e5_m_per_s": 1.59, "resistivity_times_mean_free_path_1e-16_ohm_m2": 57.8, "lowest_plasma_frequency_eV": 1.05, "highest_plasma_frequency_eV": 1.35, "resistivity_times_mean_free_path_along_best_axis_1e-16_ohm_m2": 47.6, "resistivity_times_mean_free_path_along_worst_axis_1e-16_ohm_m2": 76.4}, "ground_state": {"method": "r²SCAN+rVV10", "program": "dft", "energy_above_hull_meV_per_atom": 41, "magnetic_order": "none"}, "notes_on_the_results": {"notes": ["The plasma frequency is 1.35 eV along b, 1.24 along a and 1.05 along c, with a root mean square of 1.22. On their own k-mesh, these sums have 0.72 states per eV and atom at the Fermi level.", "The resistivity times λ is 47.6 × 10⁻¹⁶ Ω m² along b, 56.0 along a and 76.4 along c, with a harmonic mean of 57.8.", "The remaining notes are on the crystal's structure and ground state.", "Started from a learned potential's guess instead, DFT relaxes the crystal into another form, with space group Pnma and 31.60 Å³ per atom, which is 31 meV per atom lower.", "Another structure of this formula, one from Alexandria in space group Pnma too but with its atoms arranged differently, lies 31 meV per atom below the crystal."]}, "run_times": {"this_property": ["r²SCAN+rVV10 single point with band energies, 7 runs (20 atoms, 80 k-points): from 66 s (bands at 70 k-points) to 3.5 min (bands at 320 k-points) on 16 vCPUs (Intel Xeon), summing to 15 min.", "BoltzTraP2, band interpolation and Boltzmann transport, 4 runs (20 atoms): from 2 s (15 bands, 32 irreducible k-points) to 3 s (16 bands, 442 irreducible k-points) on 4 vCPUs (AMD EPYC), summing to 10 s.", "Together these used 4.1 vCPU-hours."]}}